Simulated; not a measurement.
{"formula": "KCu2VS4", "space_group": "Ama2", "property": "refractive index and optical absorption", "method": {"name": "r²SCAN by independent particles, moved to HSE06's gap, without excitons, local fields, phonons or spin–orbit coupling", "program": "dft", "known_error": "In our tests on 54 crystals with direct gaps over 1.2 eV, it missed the refractive index measured below the gap by 3% on average, while Abbe numbers were about a quarter too high, and absorption near the edge was often only half the measured."}, "notes": ["The onsets share the error of HSE06's gap. In our tests on nine compounds of Cu with an early transition metal, HSE06 was usually too wide, by 0.3 eV on average, and in two such oxides of Ag it was within 0.25.", "Coordinates of k are in the reciprocal axes of the conventional cell.", "The remaining notes are on the crystal's structure and ground state.", "r²SCAN puts Cu's and Ag's filled d levels too high, so such a compound's gap is typically 0.6 to 1.1 eV too narrow, and can close."], "structure": {"cell": {"a": 7.345, "b": 17.975, "c": 5.368}, "sites": [["K", "4b", 0.25, 0.1822, 0], ["Cu", "4a", 0, 0, 0.2585], ["Cu", "4b", 0.25, 0.393, 0.2407], ["V", "4b", 0.25, 0.3906, 0.741], ["S", "4b", 0.25, 0.2938, 0.5049], ["S", "4b", 0.25, 0.4923, 0.5063], ["S", "8c", 0.0072, 0.3915, 0.976]], "relaxed_in": "r²SCAN", "starting_structure": "a calculated one from the Materials Project"}, "values": {"refractive_index_at_long_wavelengths": 2.47, "electronic_permittivity": 6.12, "refractive_index_at_589_nm": 2.86, "refractive_index_at_589_nm_by_polarisation": {"along a": 2.79, "along b": 2.8, "along c": 3.0}, "birefringence_at_long_wavelengths": 0.144, "birefringence_at_589_nm": 0.216, "abbe_number": null, "onset_of_direct_absorption_at_1_per_μm_eV": 2.22, "onset_above_band_gap_eV": 0.11, "onset_of_direct_absorption_at_10_per_μm_eV": 2.56, "direct_absorption_at_589_nm_per_μm": 0, "efficiency_of_an_ideal_solar_cell_0.5_μm_thick_by_direct_absorption_percent": 17.1}, "ground_state": {"method": "r²SCAN", "program": "dft", "energy_above_hull_meV_per_atom": 0, "magnetic_order": "none"}, "notes_on_the_results": {"notes": ["Every transition is moved up by 0.82 eV, which makes the least direct gap 2.16 eV, as in HSE06. The band gap in HSE06 is 2.11 eV, and without phonons nothing is absorbed between the two.", "The transition across r²SCAN's least direct gap, at the zone-boundary point k = (0, 0.5, 0.5), is forbidden or nearly so: its Kane energy 2|p|²/m is under 0.01 eV. No transition at that point up to 3.0 eV higher has a mean Kane energy of 1 eV.", "The polarisations' onsets lie close together: their spread, from where one reaches 1 per μm to where all do, is 0.05 eV.", "Up to 9 eV, the mean ε₂, smoothed, has peaks of 7.1 at 3.3 eV, 7.0 at 4.1 eV, 5.8 at 6.3 eV and 4.7 at 7.6 eV.", "The mean index rises by 0.4887 from 656 to 486 nm, for an Abbe number of 3.8, which doesn't count, since the crystal absorbs at or near those wavelengths.", "Sunlight (AM1.5G) offers 12.4 mA/cm² above the band gap of 2.11 eV, of which a film 500 nm thick on a mirror, with no reflection at its front, absorbs 10.3 by direct transitions. With only the radiative loss of a perfect absorber with that gap, a film's efficiency would be 17.1%."]}, "run_times": {"this_property": ["HSE06 single point with band energies (16 atoms, 48 k-points, bands at 3 k-points): 72 s on 16 vCPUs (AMD EPYC).", "r²SCAN single point with independent-particle optics, 2 runs (16 atoms, 48 k-points): 44 s (1 k-point for the optics, 34 empty bands) and 10 min (77 empty bands) on 4 vCPUs (AMD EPYC).", "Together these used 63 vCPU-minutes."]}}